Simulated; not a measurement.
{"formula": "Pd5Si3", "space_group": "C2/c", "property": "optical response and colour of a metal", "method": {"name": "r²SCAN", "program": "dft", "known_error": "In our tests on 21 metals, its reflectance near 633 nm missed the measured one by 4 percentage points in the median, but by 19 to 28 in copper, TiN and AuAl₂, and in an earlier test by 38 in VN."}, "notes": ["The spectrum is that of independent particles, without local fields or spin–orbit coupling. The free electrons' damping isn't calculated, but taken as 0.1 eV. The transitions between bands are smeared by 0.1 eV, and their lifetimes, which would smooth peaks and dips, are left out.", "A reflectance is a flat surface's at normal incidence, and the colour is that of its mirror reflection in daylight. They and ε are means over polarisations. The film is free-standing and has that mean ε, and the sunlight is AM1.5G. The sphere is far smaller than the wavelength, and a value for a range is a mean over photon energy.", "The lowest plasmon is taken as the first energy at which ε₁ rises through zero with an ε₂ under 2, or under 5 if that zero is sharp. The strongest peak of energy loss can lie far higher. Over 8 eV ε₁ often grazes zero, so the plasmon can be many eV wide, and another zero could have counted. Its energy hasn't been tested against measurement."], "caution": "The crystal's structure or ground state is in some doubt; see the notes after the results.", "values": {"unscreened_plasma_energy_of_free_electrons_eV": 3.74, "least_unscreened_plasma_energy_over_polarisations_eV": 3.05, "polarisation_of_plasmon_and_onset": "in the direction in which the crystal conducts best", "lowest_plasmon_eV": 17.83, "interband_onset_eV": null, "reflectance_percent": {"450 nm": 47, "550 nm": 53, "633 nm": 56, "650 nm": 56}, "permittivity_at_633_nm": {"ε1": -3.0, "ε2": 19}, "interband_ε2": {"0.5 eV": 73, "0.75 eV": 44, "1 eV": 32, "1.25 eV": 26, "1.5 eV": 22, "2 eV": 18, "3 eV": 11, "5 eV": 6.9}, "plasmonic_quality_−ε1/ε2_at_633_nm": 0.16, "colour_CIELAB": {"L*": 78, "a*": 1, "b*": 6, "C*": 6}, "sunlight_absorbed_by_an_opaque_piece_percent": 42, "daylight_through_a_10_nm_film_percent": 28, "width_of_hyperbolic_range_eV": 0.0, "absorption_of_a_small_sphere_in_water_um2_per_um3": {"400 to 700 nm": 18, "700 to 1350 nm": 5.9}, "mean_interband_ε2_from_800_to_2500_nm": 36}, "structure": {"cell": {"a": 11.597, "b": 7.245, "c": 6.68, "beta": 124.63}, "sites": [["Pd", "4c", 0.25, 0.25, 0], ["Pd", "8f", 0.0745, 0.1648, 0.1405], ["Pd", "8f", 0.1385, 0.4349, 0.5519], ["Si", "4e", 0, 0.6702, 0.25], ["Si", "8f", 0.1853, 0.0982, 0.5767]], "relaxed_in": "r²SCAN", "starting_structure": "a guess, made by putting other elements into another crystal's structure, and relaxing or resizing it with learned potentials"}, "ground_state": {"method": "r²SCAN", "program": "dft", "energy_above_hull_meV_per_atom": 105, "magnetic_order": "none"}, "notes_on_the_results": {"notes": ["The free electrons' plasma energy is 3.74 eV (4.3 at 6° from c, 3.7 nearly perpendicular to the bc plane and 3.1 along b). The plasmon is given for light polarised in the direction in which the crystal conducts best. That polarisation's ε₁ first rises through zero at 1.71 eV, but with an ε₂ of 18 that is too damped to count as a plasmon. The lowest zero that is sharp, or has little loss, is the plasmon at 17.83 eV.", "For light polarised in the direction in which the crystal conducts best, the ε₂ of the transitions between bands is already over 1 at 0.3 eV, the lowest energy that is looked at, so no onset is given. A clear window, in which it stays under 1 just above the plasmon, is looked for only where the plasmon lies under 5 eV.", "At 633 nm, by axis, ε is −6.6 + 20i at 55° from c, −5.7 + 19i along b and 3.3 + 17i at 20° from a. Depending on the polarisation, the reflectance runs from 49 to 61%, a contrast of 12 points.", "The absorption of a small sphere of it in water has no strong, clear peak between 0.5 and 5 eV, but rises to 47 μm² per μm³ by 5 eV. The sphere's plasmon needs ε₁ near −3.5 and a small ε₂.", "From 1.26 eV to 4.02 eV, ε₁ is negative for one polarisation and positive for another, and that is the widest of several such stretches. But to count as hyperbolic it has to be larger in size than ε₂ in both, and no such range is 0.05 eV wide. Within that stretch it comes nearest at 1.47 eV, where ε is −6.4 + 24i perpendicular to the ab plane and 4.6 + 16i along a.", "The remaining notes are on the crystal's structure and ground state.", "Another structure of this formula, one built by analogy with a form of Pd₅Pb₃, in space group C2, lies 8 meV per atom below the crystal."]}, "run_times": {"this_property": ["r²SCAN single point with independent-particle optics (16 atoms, 294 k-points, 225 bands, k·p interpolation between the k-points): 1.7 min on 16 vCPUs (AMD EPYC)."]}}